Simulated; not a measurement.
{"formula": "TiSiO4", "space_group": "F-43m", "property": "Seebeck coefficient against doping and temperature", "of": {"carriers": "electrons"}, "method": {"name": "Boltzmann equation at a constant relaxation time, on r²SCAN's bands with spin–orbit coupling", "program": "The DFT code and BoltzTraP2 26.3.1", "known_error": "In our only tests with gaps over 1 eV in r²SCAN, on three oxides and TiCoSb, whose gaps reach 2.2 eV, it fell short of all 14 measured coefficients, typically by a third."}, "notes": ["BoltzTraP2 interpolated the bands from 68 k-points that symmetry leaves distinct, and misses further points near the edges by about 2 meV.", "Each mass is that of one parabolic band with as many electrons and the same conductivity or Seebeck coefficient.", "While one sign of carrier conducts, the coefficient depends on how the relaxation time changes with energy, and not on its length. The second set of values has scattering in proportion to the density of states, which in doped crystals missed measurements by more, nearly always falling short, and sometimes had the wrong sign.", "Doping only moves the Fermi level in the static crystal's bands, which is crude at 10²¹ per cm³. Phonon drag and polarons are left out, and whether the crystal can be so doped or so heated isn't calculated.", "The remaining notes are on the crystal's structure and ground state.", "In a wide-gap oxide of Ti, V, Nb, Ta, Mo or W, the gap in r²SCAN is typically 0 to 15% below the measured edge of absorption, by our tests."], "caution": "Some of these results are doubtful; see the notes after them.", "values": {"net_doping_per_cm3": [1e+18, 1e+19, 1e+20, 1e+21], "seebeck_coefficient_microvolt_per_K": {"300 K": [-754, -556, -358, -171], "600 K": [-824, -625, -427, -230], "900 K": [-852, -654, -455, -257]}, "seebeck_coefficient_with_scattering_by_density_of_states_microvolt_per_K": {"300 K": [-705, -506, -309, -127], "600 K": [-792, -594, -396, -204], "900 K": [-837, -639, -441, -245]}, "conductivity_over_relaxation_time_1e18_per_ohm_m_s": {"300 K": [0.0067, 0.067, 0.67, 6.3], "600 K": [0.0054, 0.054, 0.54, 5.1], "900 K": [0.0045, 0.045, 0.44, 4.3]}, "fermi_level_above_the_conduction_band_bottom_eV": {"300 K": [-0.17, -0.11, -0.05, 0.02], "600 K": [-0.39, -0.27, -0.15, -0.02], "900 K": [-0.63, -0.45, -0.27, -0.08]}, "conductivity_mass_in_electron_masses": {"300 K": [4.2, 4.2, 4.2, 4.5], "600 K": [5.2, 5.2, 5.3, 5.5], "900 K": [6.3, 6.3, 6.3, 6.6]}, "seebeck_mass_in_electron_masses": {"300 K": [7.5, 7.5, 7.5, 7.4], "600 K": [6.4, 6.4, 6.4, 6.2], "900 K": [5.4, 5.4, 5.3, 5.2]}, "highest_power_factor_over_relaxation_time_1e10_W_per_m_K2_s": {"300 K": 18, "600 K": 27, "900 K": 28}, "doping_at_that_power_factor_per_cm3": {"300 K": 1e+21, "600 K": 1e+21, "900 K": 1e+21}, "seebeck_coefficient_at_that_power_factor_microvolt_per_K": {"300 K": -171, "600 K": -230, "900 K": -257}, "gap_of_these_bands_eV": 4.58}, "structure": {"cell": {"a": 7.89}, "sites": [["Ti", "4a", 0, 0, 0], ["Si", "4c", 0.25, 0.25, 0.25], ["O", "16e", 0.1316, 0.1316, 0.1316]], "relaxed_in": "r²SCAN", "starting_structure": "a calculated one from the Alexandria database"}, "ground_state": {"method": "r²SCAN", "program": "dft", "energy_above_hull_meV_per_atom": 85, "magnetic_order": "none"}, "notes_on_the_results": {"notes": ["The bands have a gap of 4.58 eV, against a gap of 4.58 eV without spin–orbit coupling.", "Within 0.3 eV of their bottom, the conduction bands have minima at X (3 valleys) and at Γ (one valley, 0.20 eV higher). Valleys with a barrier of under 15 meV between them count as one.", "The highest power factor is sought among the dopings of 10¹⁷ to 10²¹ per cm³ that give the coefficient the carriers' own sign, and leave the Fermi level within 0.5 eV of the gap. At 300, 600 and 900 K it is still rising at one of those limits."]}, "run_times": {"this_property": ["r²SCAN+SOC single point with band energies, 2 runs (6 atoms, 4×4×4 k-mesh): 9 s (bands at 6 k-points) and 11 s (bands at 20 k-points) on 4 vCPUs (AMD EPYC).", "r²SCAN+SOC single point with band energies (6 atoms, 4×4×4 k-mesh, bands at 82 k-points): 10 s on 16 vCPUs (AMD EPYC).", "BoltzTraP2, band interpolation and Boltzmann transport (6 atoms, 12 bands, 68 irreducible k-points): 12 s on 4 vCPUs (AMD EPYC).", "BoltzTraP2, band interpolation and search for valleys (6 atoms, 12 bands, 68 irreducible k-points): 4 s on 4 vCPUs (AMD EPYC).", "Together these used 5.1 vCPU-minutes."]}}